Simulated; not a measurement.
{"formula": "K3Na2SnP3", "space_group": "Cmce", "property": "point defect", "of": {"defect": "C on P's site", "site": ["P", "8f", 0, 0.2043, 0.407]}, "method": {"name": "HSE06 supercell at one k-point, with the atoms held where r²SCAN+rVV10 left them after a search in PBEsol, and corrected for its size", "program": "VASP 6.6.1, with our DFT code for the band gap and the permittivities, and pydefect 0.10.1 for the correction"}, "notes": ["Charges from +3 to −1 were calculated, in a supercell of 72 atoms whose images lie 10.5 Å apart. There, at one mean-value k-point, away from Γ, VASP relaxed 20 defect structures with PBEsol, and then, with r²SCAN+rVV10, the best at each charge that the defect held. A relaxation stops, often at its first step in the second functional, once it is predicted to gain under 4 meV more in the first or 8 meV in the second, and that gain is counted. One that runs out of steps may have up to 50 meV left. The size correction (after Kumagai and Oba) uses a static permittivity of 8.6 to 13.2 by axis. Of two sites it is on the one that is lowest at a charge of −1, by 0.81 eV in PBEsol. Its other charges were started only there, and on another site its levels may differ.", "The remaining notes are on the crystal's structure and ground state.", "The gap in r²SCAN+rVV10 is typically 20 to 30% too narrow, by our tests."], "caution": "Some of these results are doubtful; see the notes after them.", "structure": {"cell": {"a": 19.827, "b": 6.617, "c": 14.904}, "sites": [["K", "8f", 0, 0.2359, 0.1802], ["K", "16g", 0.1673, 0.228, 0.8239], ["Na", "8d", 0.0808, 0, 0], ["Na", "8d", 0.2446, 0, 0], ["Sn", "8d", 0.4114, 0, 0], ["P", "8f", 0, 0.2043, 0.407], ["P", "16g", 0.1583, 0.2205, 0.604]], "relaxed_in": "r²SCAN+rVV10", "starting_structure": "a calculated one from the Materials Project"}, "values": {"host_band_gap_eV": 1.82, "stable_charges": [2, 1, 0, -1], "transition_levels": [{"charges": "+2/+1", "above_valence_band_eV": 0.09, "below_conduction_band_eV": 1.74}, {"charges": "+1/0", "above_valence_band_eV": 0.43, "below_conduction_band_eV": 1.39}, {"charges": "0/-1", "above_valence_band_eV": 1.24, "below_conduction_band_eV": 0.58}]}, "ground_state": {"method": "r²SCAN+rVV10", "program": "our DFT code", "energy_above_hull_meV_per_atom": 0, "magnetic_order": "none"}, "notes_on_the_results": {"notes": ["VASP then ran HSE06 on five of the defect's structures and on the perfect cell, with the atoms held. Those are the states that were stable in r²SCAN or might become so, and the hybrid hasn't tested any other charge. The valence-band top is the perfect cell's highest level, moved by r²SCAN's step from its k-point to the true top, and the gap of 1.8 eV is HSE06's by our DFT code. These values leave out spin–orbit coupling, which hardly changes the ground state's gap.", "As the Fermi level rises through the gap, the defect's charge goes from +2 to +1, then 0, then −1. (+2/+1) lies 0.09 eV above the valence-band top and 1.74 eV below the conduction-band bottom. (+1/0) lies 0.43 eV above the valence-band top and 1.39 eV below the conduction-band bottom. (0/−1) lies 1.24 eV above the valence-band top and 0.58 eV below the conduction-band bottom.", "Counting from the valence-band top, the study from r²SCAN+rVV10's energies, in the same gap, has (+2/+1) at 0.04 eV; (+1/0) at 0.49 eV; (0/−1) at 1.22 eV.", "At a charge of −1, it has 2 Sn at 2.21 Å, 2 Na at 2.60 Å and 4 K at 3.35 to 3.74 Å, where P had 2 Sn at 2.61 Å, 2 Na at 2.88 Å and 4 K at 3.36 to 3.57 Å, and lies 0.4 Å off the site. At a charge of 0, with one unpaired electron and 75% of the atoms' spin on one C, it has 2 Sn at 2.25 Å, 2 Na at 2.63 Å and 1 K at 3.50 Å, where P had 2 Sn at 2.61 Å, 2 Na at 2.88 Å and 4 K at 3.36 to 3.57 Å (of which 3 K are now 3.73 to 3.84 Å away), and lies 0.5 Å off the site. At a charge of +1, it has 1 P at 1.67 Å, 2 Sn at 2.26 Å and 1 K at 3.50 Å, where P had 2 Sn at 2.61 Å, 2 Na at 2.88 Å and 4 K at 3.36 to 3.57 Å (of which 3 K are now 5.65 to 5.94 Å away and 2 Na are now 4.61 Å away), and lies 3.0 Å off the site, and one P atom has moved 0.8 Å away from the defect's site. At a charge of +2, with one unpaired electron and 82% of the atoms' spin on four P, two Sn and one C, it has 1 P at 1.68 Å, 2 Sn at 2.23 Å and 1 K at 3.48 Å, where P had 2 Sn at 2.61 Å, 2 Na at 2.88 Å and 4 K at 3.36 to 3.57 Å (of which 3 K are now 5.55 to 5.85 Å away and 2 Na are now 4.47 to 4.51 Å away), and lies 2.9 Å off the site.", "That near the valence-band top, and at so high a charge, (+2/+1) may not lie in the gap at all, given the error of the correction for the cell's size.", "At a charge of +1 and +2 it has moved so far that it is really an interstitial beside a vacancy. Only the nearest neighbours are listed, so longer bonds may be left out."], "on_the_method": {"known_error": "Only two deep acceptors' levels were checked, which were 0.06 and 0.13 eV deeper than measured."}}, "run_times": {"this_property": ["Our DFT code, r²SCAN single point (36 atoms, 12 k-points): 25 s on 4 vCPUs (AMD EPYC).", "Our DFT code, r²SCAN single point (36 atoms, 48 k-points): 17 s on 16 vCPUs (AMD EPYC).", "Our DFT code, r²SCAN single point with band energies, 3 runs (36 atoms): from 10 s (24 k-points, bands at 4 k-points) to 27 s (12 k-points, bands at 59 k-points) on 16 vCPUs (AMD EPYC), summing to 57 s.", "Our DFT code, HSE06 single point with band energies (36 atoms, 6 k-points, bands at 2 k-points): 2.8 min on 32 vCPUs (Intel Xeon).", "Our DFT code, r²SCAN DFPT Γ-point phonons, permittivity and Born charges with their ground state (36 atoms, 16 k-points, further k-points of its own for the field's response): 3.0 min on 16 vCPUs (AMD EPYC).", "pydefect, finite-size charge corrections, 25 runs: 1 to 4 s each on 4 vCPUs, summing to 53 s.", "Its runs, timed or not, include those on the perfect crystal, and the semilocal search for the defect's structures."]}}